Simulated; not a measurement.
{"formula": "SrCa3Ag8", "space_group": "R3m", "property": "plasma frequency and Fermi velocity", "method": {"name": "r²SCAN", "program": "The DFT code and BoltzTraP2 26.3.1", "known_error": "In our tests on 28 metals, its plasma frequencies missed the measured ones by 13% in the median and were mostly too high, most of all in the magnets Fe and FeSn, at 1.7 and 2.6 times the measured."}, "notes": ["BoltzTraP2 interpolated the bands from 1513 irreducible k-points. The sums over the Fermi surface are at 300 K, without spin–orbit coupling. The plasma frequency is Drude's, unscreened. All electrons are taken to have one mean free path λ, which isn't calculated. Correlations that make electrons heavier are left out."], "structure": {"cell": {"a": 5.758, "c": 28.298}, "sites": [["Sr", "3a", 0, 0, 0], ["Ca", "3a", 0, 0, 0.1265], ["Ca", "3a", 0, 0, 0.4986], ["Ca", "3a", 0, 0, 0.6218], ["Ag", "3a", 0, 0, 0.3115], ["Ag", "3a", 0, 0, 0.812], ["Ag", "9b", 0.1667, 0.8333, 0.3965], ["Ag", "9b", 0.1673, 0.8327, 0.8942]], "relaxed_in": "r²SCAN", "starting_structure": "a calculated one from the Alexandria database"}, "values": {"plasma_frequency_eV": 4.1, "rms_fermi_velocity_1e5_m_per_s": 4.91, "resistivity_times_mean_free_path_1e-16_ohm_m2": 16.7, "lowest_plasma_frequency_eV": 3.99, "highest_plasma_frequency_eV": 4.32, "resistivity_times_mean_free_path_along_best_axis_1e-16_ohm_m2": 16.1, "resistivity_times_mean_free_path_along_worst_axis_1e-16_ohm_m2": 17.0}, "ground_state": {"method": "r²SCAN", "program": "dft", "energy_above_hull_meV_per_atom": 53, "magnetic_order": "none"}, "notes_on_the_results": {"notes": ["The plasma frequency is 3.99 eV in the ab plane and 4.32 along c, with a root mean square of 4.10. On their own k-mesh, these sums have 0.60 states per eV and atom at the Fermi level.", "The resistivity times λ is 17.0 × 10⁻¹⁶ Ω m² in the ab plane and 16.1 along c, with a harmonic mean of 16.7."]}, "run_times": {"this_property": ["r²SCAN single point with band energies (12 atoms, 196 k-points, bands at 35 k-points): 46 s on 4 vCPUs (Intel Xeon).", "r²SCAN single point with band energies, 9 runs (12 atoms, 196 k-points): from 34 s (bands at 98 k-points) to 1.9 min (bands at 756 k-points) on 16 vCPUs, summing to 11 min.", "BoltzTraP2, band interpolation and Boltzmann transport, 5 runs (12 atoms, 11 bands): from 8 s (98 irreducible k-points) to 22 s (1,513 irreducible k-points) on 4 vCPUs (AMD EPYC), summing to 65 s.", "Together these used 3.0 vCPU-hours."]}}